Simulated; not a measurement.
{"formula": "Ba3Ga2SnO8", "space_group": "P-3m1", "property": "band gap under pressure", "method": {"name": "r²SCAN, from cells of slightly less and more volume with the shape and atoms relaxed, at 0 K", "program": "dft", "known_error": "In our tests of r²SCAN on nine mostly stiff crystals without moments, the gap's dE/d ln V was on average 1.0 eV from the measured one and its dE/dP 7 meV per GPa, though a soft crystal's error per GPa can be many times that."}, "notes": ["The slopes leave out spin–orbit coupling, which can change them.", "The remaining notes are on the crystal's structure and ground state.", "The gap in r²SCAN is typically 20 to 30% too narrow, by our tests."], "values": {"gap_slope_with_pressure_meV_per_GPa": 68.9, "gap_slope_with_log_volume_eV": -7.24, "least_direct_gap_slope_with_log_volume_eV": -6.77, "hydrostatic_bulk_modulus_GPa": 105}, "structure": {"cell": {"a": 5.79, "c": 7.445}, "sites": [["Ba", "1a", 0, 0, 0], ["Ba", "2d", "1/3", "2/3", 0.3334], ["Ga", "2d", "1/3", "2/3", 0.7732], ["Sn", "1b", 0, 0, 0.5], ["O", "2d", "1/3", "2/3", 0.0101], ["O", "6i", 0.1638, 0.8362, 0.6682]], "relaxed_in": "r²SCAN", "starting_structure": "a calculated one from the Alexandria database"}, "ground_state": {"method": "r²SCAN", "program": "dft", "energy_above_hull_meV_per_atom": 66, "band_gap_eV": 3.0, "band_gap_with_spin_orbit_eV": 3.0, "magnetic_order": "none"}, "notes_on_the_results": {"notes": ["With 2% less and more volume (steps of 0.02 in ln V), and the shape and atoms relaxed, the pressure changes by +2.19 and −2.01 GPa, which is a bulk modulus of 105 GPa. Each 1% of volume changes a by 0.35% and c by 0.30%.", "The r²SCAN gap changes by +147 meV when squeezed and by −143 meV when stretched, so dE/d ln V is −7.24 eV and dE/dP is 68.9 meV per GPa.", "The least direct gap changes by +137 meV when squeezed and by −134 meV when stretched, so its dE/d ln V is −6.77 eV and its dE/dP is 64.4 meV per GPa."]}, "run_times": {"this_property": ["r²SCAN relaxation in a fixed cell, 5 runs (14 atoms, 240 k-points): from 5 s (1 step) to 10 s (5 steps) on 16 vCPUs (AMD EPYC), summing to 39 s.", "r²SCAN single point with band energies, 3 runs (14 atoms, 48 k-points, bands at 36 k-points): 16 to 17 s each on 4 vCPUs (Intel Xeon), summing to 50 s.", "Together these used 14 vCPU-minutes."]}}